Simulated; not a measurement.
{"formula": "Rb3Nb2AsSe11", "space_group": "Cc", "property": "relaxed structure and ground state", "method": {"name": "PBEsol", "program": "dft", "in_general": "The crystal is relaxed with density functional theory in a plane-wave PAW code, using PBEsol, a GGA functional, with spin. DFT starts from a learned potential's guess (PET-MAD or PET-OMat) where that lies near the starting structure, and from the starting structure too where the guess goes far. A few collinear magnetic orders are tried wherever a moment survives, and the relaxation keeps the starting symmetry unless such an order lowers it. All this is at 0 K, for perfectly ordered crystals, without zero-point energy, spin–orbit coupling, a Hubbard U or long-range dispersion forces."}, "values": {"volume_Å3_per_atom": 28.72, "density_g_per_cm3": 4.71, "formation_energy_eV_per_atom": -0.731, "band_gap_eV": 1.11, "least_direct_gap_eV": 1.21, "magnetic_order": "none"}, "structure": {"cell": {"a": 14.943, "b": 13.362, "c": 9.892, "beta": 98.65}, "sites": [["Rb", "4a", 0, 0.0706, 0], ["Rb", "4a", 0.1099, 0.4202, 0.7609], ["Rb", "4a", 0.2485, 0.0726, 0.6634], ["Nb", "4a", 0.199, 0.2298, 0.2727], ["Nb", "4a", 0.3796, 0.3031, 0.0839], ["As", "4a", 0.4642, 0.1694, 0.8136], ["Se", "4a", 0.033, 0.1652, 0.6663], ["Se", "4a", 0.0858, 0.3121, 0.0836], ["Se", "4a", 0.1147, 0.3398, 0.4336], ["Se", "4a", 0.1291, 0.081, 0.3314], ["Se", "4a", 0.205, 0.2113, 0.0113], ["Se", "4a", 0.2927, 0.4683, 0.0286], ["Se", "4a", 0.3019, 0.4061, 0.2549], ["Se", "4a", 0.3278, 0.2549, 0.4797], ["Se", "4a", 0.3681, 0.1677, 0.2862], ["Se", "4a", 0.3956, 0.3303, 0.8256], ["Se", "4a", 0.3854, 0.1117, 0.003]], "relaxed_in": "PBEsol", "starting_structure": "a measured one from the Crystallography Open Database", "before_relaxation": {"space_group": "Cc", "cell": {"a": 15.111, "b": 13.242, "c": 10.041, "beta": 99.77}, "sites": [["Rb", "4a", 0, 0.0679, 0], ["Rb", "4a", 0.1149, 0.4234, 0.7541], ["Rb", "4a", 0.2502, 0.0785, 0.6734], ["Nb", "4a", 0.2013, 0.2259, 0.2726], ["Nb", "4a", 0.3851, 0.2929, 0.0881], ["As", "4a", 0.4683, 0.157, 0.822], ["Se", "4a", 0.0344, 0.1689, 0.6731], ["Se", "4a", 0.0906, 0.3072, 0.0764], ["Se", "4a", 0.1208, 0.3407, 0.4305], ["Se", "4a", 0.131, 0.0796, 0.3308], ["Se", "4a", 0.2054, 0.2043, 0.0143], ["Se", "4a", 0.2986, 0.4602, 0.025], ["Se", "4a", 0.3064, 0.4039, 0.2467], ["Se", "4a", 0.3319, 0.2492, 0.4788], ["Se", "4a", 0.3697, 0.1599, 0.2932], ["Se", "4a", 0.3976, 0.3171, 0.8299], ["Se", "4a", 0.4001, 0.0993, 0.0108]]}}, "measured": ["Measured at an unlisted temperature: a = 15.111 Å, b = 13.242 Å, c = 10.041 Å and β = 99.77° (Do and Kanatzidis, Journal of Alloys and Compounds 381, 41, 2004; COD 1536471). The relaxed volume is 1.4% smaller. In the measured cell, the relaxed fractional coordinates put every atom within 0.24 Å of its measured place. One Rb atom's nearest As in the measured crystal lies at 3.93 Å, and in the relaxed one those two lie 4.05 Å apart. Either the calculation or the measurement may be at fault, since published coordinates are often much less sure than the cell."], "notes_on_the_results": {"notes": ["Relaxed Rb₃Nb₂AsSe₁₁: space group Cc, 34 atoms in the primitive cell, 28.72 Å³ per atom, 4.71 g/cm³", "Neighbours: Rb1 has 11 Se at 3.40 to 4.01 Å [1 more Se at 4.40 Å]. Rb2 has 11 Se at 3.42 to 4.11 Å and 1 As at 4.05 Å [1 more Se at 4.39 Å]. Rb3 has 9 Se at 3.32 to 4.10 Å and 1 As at 3.58 Å [1 more Se at 4.27 Å]. Nb1 and Nb2 have 7 Se at 2.35 to 2.87 Å [distorted NbSe₇ pentagonal bipyramid]. As has 3 Se (1 at 2.38, 1 at 2.39 and 1 at 2.48 Å) and 2 Rb at 3.58 and 4.05 Å. Se1 and Se4 have 1 Nb at 2.35 to 2.36 Å and 4 Rb at 3.32 to 3.67 Å. Se2 has 1 Se at 2.43 Å, 1 Nb at 2.57 Å (Se–Se–Nb 63°) and 3 Rb (1 at 3.52, 1 at 3.57 and 1 at 3.98 Å). Se3 has 1 As at 2.38 Å, 1 Nb at 2.62 Å (As–Se–Nb 100°) and 2 Rb at 3.42 and 3.63 Å. Se5 has 1 Se at 2.43 Å, 2 Nb at 2.61 and 2.87 Å and 4 Rb at 3.58 to 4.10 Å. Se6 has 1 Se at 2.37 Å, 1 Nb at 2.58 Å (Se–Se–Nb 63°) and 3 Rb (1 at 3.44, 1 at 3.57 and 1 at 4.11 Å). Se7 has 1 Se at 2.37 Å, 2 Nb at 2.59 and 2.83 Å and 2 Rb at 3.55 and 3.70 Å. Se8 has 1 Se at 2.39 Å, 1 Nb at 2.61 Å (Se–Se–Nb 64°) and 2 Rb at 3.36 and 3.46 Å. Se9 has 2 Se at 2.39 and 2.95 Å, 2 Nb at 2.64 and 2.72 Å and 2 Rb at 3.78 and 3.84 Å. Se10 has 1 As at 2.39 Å, 1 Nb at 2.63 Å (As–Se–Nb 91°) and 2 Rb at 3.86 and 4.01 Å. Se11 has 1 As at 2.48 Å, 1 Nb at 2.68 Å, 2 Se at 2.95 and 3.02 Å and 3 Rb (1 at 3.70, 1 at 3.71 and 1 at 3.92 Å). The shortest Nb–Nb distance is 3.64 Å.", "Formation energy: −0.731 eV per atom, from bcc Rb (space group Im-3m), bcc Nb (space group Im-3m), grey As (space group R-3m) and trigonal Se (space group P3_121).", "Magnetism: no moments survive from a start with parallel spins.", "Band gap (PBEsol): 1.11 eV, indirect, from Γ to a point near k = (0.92, 0.07, −0.52). The least direct gap is 1.21 eV, at a point near k = (0.75, 0.01, −0.54). Here k is in the reciprocal axes of the conventional cell."]}, "run_times": {"this_calculation": ["The learned potential PET-MAD, first guess at the structure, which DFT may not use (34 atoms): 11 s on 4 vCPUs (AMD EPYC).", "PBEsol single point, 2 runs (34 atoms): 23 s (12 k-points, spin-polarised) and 54 s (48 k-points) on 16 vCPUs.", "PBEsol relaxation (34 atoms, 12 k-points, 11 steps): 69 s on 16 vCPUs (Intel Xeon).", "PBEsol single point with band energies, 3 runs (34 atoms, 12 k-points): from 29 s (bands at 30 k-points) to 84 s (bands at 47 k-points) on 16 vCPUs, summing to 2.6 min.", "Together these used 82 vCPU-minutes."]}}